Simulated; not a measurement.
{"step": "Si• + H₂ → Si–H + H", "site": "a dangling bond on Si, backed by two Si and one O", "place": "0.5 Å into the Si from interface 4, the lower (001) face of Si under SiO₂", "stack": "Hf₀.₅Zr₀.₅O₂/SiO₂ on Si(001)", "series": ["the step X• + H₂ → X–H + H (X is the site's own atom), at the dangling bonds in a stack of Hf₀.₅Zr₀.₅O₂/SiO₂ on Si(001)", "X• + H₂ → X–H + H (X is the site's own atom), at the dangling bond that H114 leaves in a stack of HfO₂/SiO₂ on Si(001), and in stacks of the same bonding, by the high-κ layer's share of Zr"], "model": "The clean cell has 289 atoms and is 10.9 × 10.9 Å in the plane. It repeats 16 Å of Si, 6 Å of amorphous SiO₂, 10 Å of amorphous Hf₀.₅Zr₀.₅O₂ and 6 Å of amorphous SiO₂, with no vacuum. The cell is a periodic stack of 16 Å of Si(001), at its own r²SCAN lattice in the plane, and 10 Å of amorphous Hf₀.₅Zr₀.₅O₂, of about 7.5 g/cm³, with 6 Å of amorphous SiO₂ between them on each side. The channel's two faces have 24 Si–O and 4 Si–H bonds, and 2 Si–Si between their own atoms. The film has just enough oxygen to close every shell. The learned potentials NEP89 and PET-MAD melted the film and cooled it over about 160 ps, with restraints that kept the faces' chosen bonds, the layers and a small dipole, and kept it from crystallising. It was chosen from several such quenches for a clean gap and a weak field in the channel, in r²SCAN, as HfO₂/SiO₂ on Si(001), whose elements were then changed. r²SCAN made and undid 12 defects in it, to let it settle, and relaxed its atoms and its period. A real interface has many local structures, and this is only one model.", "method": "Plane-wave PAW DFT in our DFT code, with waves that fade out about a cutoff of 510 eV and end at 561, the one k-point (¼, ¼, ¼) and 0.01 eV of Gaussian smearing. A model of springs sketched routes for this step, with its possible partners and the sides from which they meet. PET-MAD and another learned potential followed those, and proposed 4 routes. The meta-GGA r²SCAN took a single point at each one's top, and relaxed the ends of each, with all atoms free in a fixed lattice. It ran a climbing-image nudged elastic band of five inner images on 3 of them, and the one with about the lowest top is given, with a preference for the named bonds and for low ends. The screened hybrid HSE06 then relaxed that route's ends and band again. The values in the double range-separated hybrid HISS and the long-range corrected hybrid LC-ωPBE are single points on HSE06's structures. The values in r²SCAN+rVV10 and the GGA RPBE are single points on r²SCAN's structures. The periodic images of each stage's fitted dipole are removed by this study's own model of layered dielectrics. Every functional's start, top and end were solved with a search for lower electronic states. This is one step at one site of one model, and another mechanism can be lower. The energies have no vibrations, tunnelling or temperature.", "known_errors": "Against 10 measured activation energies of H₂'s reaction with dangling bonds and of the H's loss, with zero-point terms, HSE06 was 0.35 eV off on average (16% of their size). That missed our marks, but beat predicting no change between like cases. The others' mean misses were: HISS 0.36 eV (17%), r²SCAN 0.39 eV (18%). At the Si and Ge of a channel, its barriers counted from H₂ in the gas were on average 0.33 eV too low (21%), and its energies to free an H atom 0.48 eV too high (18%). Some of the measured barriers count from H₂ dissolved in the oxide, which could move that first error by 0.1 eV (6%) either way. Those are all in Si, SiGe, SiC or SiO₂, and no other material's, passivant's or step's energy was checked. In 162 cases drawn at random, a wider search from another seed found a top over 0.1 eV lower in r²SCAN for 11, by up to 1.05 eV (65% of its barrier). In 124 cases, VASP's r²SCAN barrier on the same structures differed by 0.01 eV on average (0.9%). A site alone was relaxed once from the clean stack's structure, with no search for lower forms. ", "notes": ["In HSE06 and r²SCAN the H that is given off ends bonded to Si1, and not as a free atom."], "conventions": "The reaction energy is the end's less the start's. Each is this route's own local minimum, with the reactants or the products side by side, and their lowest form can lie well under it. Atoms keep their numbers in the clean stack, but for added ones and the site's own H, which follow those, and z runs across the layers. Each near atom is given in one periodic image, so a bond may cross the cell's edge. An IAO charge is an atom's charge in our DFT code's intrinsic atomic orbitals.", "bonds_in_HSE06": {"broken": ["Si1–Si10", "H290–H291"], "formed": ["Si1–H291", "Si4–H290"]}, "barrier_eV": {"HSE06": 1.03, "HISS": 0.99, "LC-ωPBE": 0.94, "r²SCAN": 1.08, "r²SCAN+rVV10": 1.08, "RPBE": 1.14}, "reverse_barrier_eV": {"HSE06": 1.42, "HISS": 1.47, "LC-ωPBE": 1.46, "r²SCAN": 1.44, "r²SCAN+rVV10": 1.41, "RPBE": 1.26}, "reaction_energy_eV": {"HSE06": -0.38, "HISS": -0.48, "LC-ωPBE": -0.52, "r²SCAN": -0.36, "r²SCAN+rVV10": -0.34, "RPBE": -0.12}, "eV over the neutral dangling bond alone and H₂ in the gas": {"start": {"HSE06": -0.11, "HISS": -0.14, "LC-ωPBE": -0.1, "r²SCAN": -0.17, "r²SCAN+rVV10": -0.27, "RPBE": 0.08}, "top": {"HSE06": 0.93, "HISS": 0.85, "LC-ωPBE": 0.84, "r²SCAN": 0.91, "r²SCAN+rVV10": 0.8, "RPBE": 1.22}, "end": {"HSE06": -0.49, "HISS": -0.62, "LC-ωPBE": -0.62, "r²SCAN": -0.53, "r²SCAN+rVV10": -0.61, "RPBE": -0.04}}, "eV over the neutral passivated site alone and a free H atom": {"start": {"HSE06": -1.0, "HISS": -0.96, "LC-ωPBE": -0.89, "r²SCAN": -1.19, "r²SCAN+rVV10": -1.27, "RPBE": -1.01}, "top": {"HSE06": 0.03, "HISS": 0.03, "LC-ωPBE": 0.05, "r²SCAN": -0.11, "r²SCAN+rVV10": -0.19, "RPBE": 0.13}, "end": {"HSE06": -1.38, "HISS": -1.44, "LC-ωPBE": -1.41, "r²SCAN": -1.54, "r²SCAN+rVV10": -1.6, "RPBE": -1.13}}, "reaction_energy_between_the_separated_parts_eV": {"HSE06": 0.89, "HISS": 0.82, "LC-ωPBE": 0.79, "r²SCAN": 1.02, "r²SCAN+rVV10": 0.99, "RPBE": 1.09}, "agreement_of_the_functionals": {"spread_of_the_barrier": "0.20 eV, or 19% of HSE06's barrier", "all_give_the_reaction_energy_one_sign": true}, "paths": {"HSE06": {"distance_along_it_angstrom": [0.0, 0.87, 3.06, 5.31, 6.51, 7.31, 9.22], "uncorrected_energy_eV": [0.0, 0.06, 1.02, 1.03, 0.7, 0.53, -0.38], "lengths_angstrom": {"Si1–Si10": [2.4, 2.4, 2.4, 2.41, 2.4, 2.45, 3.08], "Si1–H291": [5.24, 4.98, 4.97, 2.92, 2.71, 2.15, 1.48], "Si4–H290": [4.23, 3.63, 1.53, 1.49, 1.49, 1.49, 1.49], "H290–H291": [0.75, 0.75, 1.54, 2.35, 2.17, 2.53, 3.44]}}, "r²SCAN": {"distance_along_it_angstrom": [0.0, 1.52, 3.34, 4.89, 6.51, 7.68, 9.56], "uncorrected_energy_eV": [0.0, 0.09, 1.01, 1.08, 0.46, 0.53, -0.36], "lengths_angstrom": {"Si1–Si10": [2.4, 2.4, 2.4, 2.4, 2.43, 2.45, 3.07], "Si1–H291": [5.26, 5.57, 5.05, 3.74, 2.87, 2.15, 1.48], "Si4–H290": [4.24, 3.03, 1.52, 1.49, 1.49, 1.49, 1.49], "H290–H291": [0.75, 0.75, 1.69, 2.26, 2.21, 2.58, 3.44]}}}, "hydrogen's_vibrations_in_r²SCAN": {"moving_atoms_with_all_others_held": ["H290", "H291"], "harmonic_modes_per_cm": {"start": [239, 263, 324, 395, 741, 4253], "top": ["114i", 175, 225, 629, 727, 2117], "end": [629, 667, 738, 800, 2137, 2144], "H₂ in the gas": [4437]}, "zero_point_energy_to_add_eV": {"barrier": {"H": -0.145, "D": -0.103}, "top_over_H₂_in_the_gas": {"H": -0.04, "D": -0.02}, "reverse_barrier": {"H": -0.201, "D": -0.142}, "reaction_energy": {"H": 0.056, "D": 0.039}}}, "rates": {"about": "Estimates as (kT/h) exp(−barrier/kT), with any zero-point term above, and with no entropy or tunnelling. They are for atoms that already lie as at that end, so the supply of a reactant isn't in them. A barrier under 0.15 eV has none, nor has a path with no top between its ends, or an end that is held or that lies over a dip. The isotope ratio is from the harmonic partition functions of the modes above. An error of 0.1 eV is a factor of 18 at 125 °C, and of 6 at 400 °C.", "forward at 125 °C": {"log10_per_second": {"HSE06": 1.7, "HISS": 2.2, "LC-ωPBE": 2.9, "r²SCAN": 1.1, "r²SCAN+rVV10": 1.1, "RPBE": 0.3}, "spread_in_decades": 2.6, "rate_over_that_with_D_for_every_moving_H": 4.3}, "forward at 400 °C": {"log10_per_second": {"HSE06": 6.5, "HISS": 6.8, "LC-ωPBE": 7.2, "r²SCAN": 6.1, "r²SCAN+rVV10": 6.1, "RPBE": 5.7}, "spread_in_decades": 1.5, "rate_over_that_with_D_for_every_moving_H": 2.7}, "reverse at 125 °C": {"log10_per_second": {"HSE06": -2.5, "HISS": -3.1, "LC-ωPBE": -3.0, "r²SCAN": -2.8, "r²SCAN+rVV10": -2.4, "RPBE": -0.5}, "spread_in_decades": 2.6, "rate_over_that_with_D_for_every_moving_H": 4.1}, "reverse at 400 °C": {"log10_per_second": {"HSE06": 4.0, "HISS": 3.6, "LC-ωPBE": 3.7, "r²SCAN": 3.9, "r²SCAN+rVV10": 4.1, "RPBE": 5.2}, "spread_in_decades": 1.6, "rate_over_that_with_D_for_every_moving_H": 2.2}}, "electrons_in_HSE06": {"gap of Si, eV": 1.13, "start": {"iao_charges": {"H290": 0.02, "H291": 0.03, "Si4": 0.52}, "hirshfeld_spins": {"Si4": 0.58}, "localised orbitals over the valence edge of Si": [{"eV": -0.24, "spin": "up", "filling": 1.0, "largest_shares": {"Si4": 0.39, "Si10": 0.08, "Si15": 0.07}}, {"eV": 1.48, "spin": "down", "filling": 0.0, "largest_shares": {"Si4": 0.21, "Si10": 0.05, "Si15": 0.04}}]}, "top": {"iao_charges": {"H290": -0.1, "H291": 0.02, "Si4": 0.68}, "hirshfeld_spins": {"H291": 0.76}}, "end": {"iao_charges": {"H290": -0.11, "H291": -0.14, "Si4": 0.7}, "hirshfeld_spins": {"Si10": 0.46, "Si1": 0.08}, "localised orbitals over the valence edge of Si": [{"eV": 0.12, "spin": "up", "filling": 1.0, "largest_shares": {"Si10": 0.28, "H291": 0.05, "Si29": 0.04}}]}}, "ends_in_HSE06": {"start": [{"atom": "H290", "bonds_angstrom": {"H291": 0.754}}, {"atom": "H291", "bonds_angstrom": {"H290": 0.754}}, {"atom": "Si4", "bonds_angstrom": {"O110": 1.639, "Si10": 2.335, "Si15": 2.343}, "bond_angles_degrees": [103.7, 103.8, 115.6]}], "end": [{"atom": "H290", "bonds_angstrom": {"Si4": 1.487}}, {"atom": "H291", "bonds_angstrom": {"Si1": 1.483}}, {"atom": "Si4", "bonds_angstrom": {"H290": 1.487, "O110": 1.636, "Si10": 2.315, "Si15": 2.33}, "bond_angles_degrees": [105.1, 106.1, 107.8, 108.8, 113.8, 114.7]}]}, "near_atoms_in_HSE06_angstrom": {"start": {"H291": [1.41, -0.92, -1.71], "H290": [1.87, -0.65, -2.24], "Si4": [1.43, -1.23, 1.92], "O111": [-1.89, 1.87, 0.42], "O110": [0.35, -2.36, 1.44], "Si1": [-1.09, 1.99, 1.87], "Si10": [0.14, 0.32, 3.09], "O155": [-0.36, -2.62, -1.66], "Si243": [-1.8, 2.57, -1.04], "O109": [0.18, 2.98, 1.61], "O152": [2.45, 2.2, -0.97], "Si224": [-1.02, 1.11, -3.51], "O187": [-0.58, -0.41, -3.82], "O118": [-3.84, -1.05, 0.13], "O267": [0.49, 1.74, -3.6], "Si3": [-0.67, -3.58, 1.84], "Hf266": [0.33, -2.27, -3.51], "Si185": [4.06, 1.88, -0.92], "Si11": [-2.43, -2.49, 3.0], "Si8": [-4.1, -1.37, 1.72], "O115": [4.4, 1.43, 0.58], "Si19": [-1.15, -1.1, 4.46], "O199": [4.5, 0.7, -1.94], "Si15": [2.97, -2.45, 3.21], "Si9": [-2.58, 3.02, 3.31], "O192": [2.79, -2.67, -3.75], "O134": [3.72, -0.3, -4.17], "O219": [0.69, -1.76, -5.57], "Si211": [4.66, 0.88, -3.56], "Si20": [1.66, -3.84, 4.59], "Si166": [3.98, -1.84, -4.57], "Si23": [4.36, -1.06, 4.51]}, "top, those over 0.1 Å from the start": {"H291": [0.0, 0.0, 0.0], "H290": [2.14, -0.7, 0.69]}, "end, those over 0.1 Å from the start": {"H291": [-1.08, 0.48, 1.4], "H290": [2.11, -0.66, 0.81], "Si4": [1.51, -1.31, 2.0], "O111": [-2.15, 2.36, 0.28], "Si1": [-1.25, 1.94, 1.6], "Si10": [0.41, 0.13, 3.44], "Si243": [-1.88, 2.8, -1.22], "O109": [0.2, 2.7, 1.56], "Si19": [-1.11, -1.21, 4.57], "Si15": [3.02, -2.56, 3.26], "Si9": [-2.52, 2.87, 3.31], "O192": [2.72, -2.59, -3.73], "Si20": [1.68, -3.96, 4.58]}}, "other_routes_in_r²SCAN": ["Its top lies 0.06 eV under the given one's.", "Its top lies 0.14 eV over the given one's."], "run_times": ["r²SCAN relaxation in our DFT code (289 atoms): 153 s on 16 vCPUs (AMD EPYC).", "r²SCAN single point with a search for lower states in our DFT code, 5 runs (288 to 290 atoms): 189 to 472 s each on 32 vCPUs (AMD EPYC, AMD EPYC 9755, Intel Xeon).", "sketches of the reaction's routes from a model of springs: 3 s on 2 vCPUs (AMD EPYC).", "searches for saddles and their ends with a learned potential, and not DFT (290 atoms): 36 s on one shared H100.", "r²SCAN single point in our DFT code, 4 runs (290 atoms): 213 to 243 s each on 16 vCPUs (AMD EPYC, Intel Xeon).", "r²SCAN relaxation of a reaction's end in our DFT code, 9 runs (288 to 290 atoms): 317 to 1,749 s each on 16 vCPUs (AMD EPYC, Intel Xeon).", "search of the reaction's routes with the learned potential PET-MAD (290 atoms): 772 s on 16 vCPUs (AMD EPYC).", "r²SCAN elastic band in our DFT code, 3 runs (290 atoms): 4,155 to 8,249 s each on 32 vCPUs (Intel Xeon).", "HSE06 relaxation in our DFT code (289 atoms): 484 s on 32 vCPUs (AMD EPYC).", "HSE06 single point with a search for lower states in our DFT code (289 atoms): 1,316 s on 32 vCPUs (AMD EPYC).", "HSE06 relaxation of a reaction's end in our DFT code, 3 runs (288 to 290 atoms): 33 to 36 s each on one H100.", "HSE06 elastic band in our DFT code (290 atoms): 707 s on one H100.", "HSE06 single point with a search for lower states in our DFT code, 4 runs (288 to 290 atoms): 55 to 63 s each on one H100.", "HISS single point with a search for lower states in our DFT code, 4 runs (288 to 290 atoms): 75 to 89 s each on one H100.", "HISS single point with a search for lower states in our DFT code (289 atoms): 1,552 s on 32 vCPUs (AMD EPYC).", "RPBE single point with a search for lower states in our DFT code, 4 runs (288 to 290 atoms): 129 to 284 s each on 32 vCPUs (AMD EPYC, AMD EPYC 9755, Intel Xeon).", "RPBE single point with a search for lower states in our DFT code (289 atoms): 13 s on one H100.", "r²SCAN+rVV10 single point with a search for lower states in our DFT code, 4 runs (288 to 290 atoms): 360 to 418 s each on 32 vCPUs (AMD EPYC 9755, Intel Xeon).", "r²SCAN+rVV10 single point with a search for lower states in our DFT code (289 atoms): 19 s on one H100.", "LC-ωPBE single point with a search for lower states in our DFT code, 5 runs (288 to 290 atoms): 138 to 176 s each on one H100.", "r²SCAN displacements of hydrogen in our DFT code, 3 runs (290 atoms): 1,513 to 3,776 s each on 16 vCPUs (Intel Xeon)."]}